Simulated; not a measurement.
{"formula": "BeZnSi2As4", "space_group": "I-4", "property": "point defect", "of": {"defect": "Zn vacancy"}, "method": {"name": "r²SCAN supercell at one k-point, searched from several starting structures in PBEsol, corrected for its size, and set against HSE06's band edges", "program": "VASP 6.6.1, with our DFT code for the band edges and the permittivity, and pydefect 0.10.1 for the correction", "known_error": "This sort of defect wasn't checked systematically, but donors' levels deeper than 0.1 eV were 0.4 eV from measured ones on average, and anion vacancies' 0.6 eV; formation energies were 0.5 eV off for Schottky and Frenkel pairs, nearly all in halides, and a like calculation of neutral oxygen vacancies was 0.8 eV off."}, "notes": ["Charges from +2 to −2 were calculated, in a supercell of 48 atoms whose images lie 10.2 Å apart. There, at one mean-value k-point, away from Γ, VASP relaxed eleven defect structures with PBEsol, and then, with r²SCAN, the best at each charge that the defect held. A relaxation stops, often at its first step in the second functional, once it is predicted to gain under 4 meV more in the first or 8 meV in the second, and that gain is counted. One that runs out of steps may have up to 50 meV left. The size correction (after Kumagai and Oba) uses a static permittivity of 11.5 to 11.7 by axis.", "The remaining notes are on the crystal's structure and ground state.", "The gap in r²SCAN is typically 20 to 30% too narrow, by our tests."], "caution": "Some of these results are doubtful; see the notes after them.", "structure": {"cell": {"a": 5.464, "c": 10.814}, "sites": [["Be", "2a", 0, 0, 0], ["Zn", "2c", 0, 0.5, 0.25], ["Si", "2b", 0, 0, 0.5], ["Si", "2d", 0, 0.5, 0.75], ["As", "8g", 0.2374, 0.248, 0.8802]], "relaxed_in": "r²SCAN", "starting_structure": "a calculated one from the Open Quantum Materials Database"}, "values": {"host_band_gap_eV": 1.76, "stable_charges": [2, -1, -2], "further_charges_may_be_stable": true, "transition_levels": [{"charges": "+2/-1", "above_valence_band_eV": 0.12, "below_conduction_band_eV": 1.64}, {"charges": "-1/-2", "above_valence_band_eV": 0.2, "below_conduction_band_eV": 1.56, "kind": "shallow acceptor"}], "formation_energy_with_fermi_level_at_valence_band_top_eV": {"+2": 2.56, "+1": 2.85, "-1": 2.92, "-2": 3.12}, "formation_energy_with_fermi_level_in_mid_gap_eV": 1.36, "growth_for_these_energies": {"favours_the_defect": "most", "chemical_potentials_from_elements_at_0_K_eV": {"Zn": -0.78}, "in_equilibrium_with": ["the phases into which the crystal would decompose, in its place", "solid ZnSiAs₂ from the Materials Project", "solid SiAs₂ from the Materials Project"]}, "opposite_growth": {"chemical_potentials_from_elements_at_0_K_eV": {"Zn": 0.0}, "in_equilibrium_with": ["the phases into which the crystal would decompose, in its place", "elemental Zn"], "adds_to_formation_energy_eV": 0.78}, "capture_of_a_carrier": {"charge_before": 2, "captures": "electron", "zero_phonon_line_eV": 1.48, "relaxation_energy_eV": 0.2, "mean_phonon_energy_meV": 31, "huang_rhys_factor": 6.5, "classical_barrier_to_nonradiative_capture_eV": 2.04, "emission_peak_if_radiative_eV": 1.28, "emission_width_at_300_K_eV": 0.25}}, "ground_state": {"method": "r²SCAN", "program": "our DFT code", "energy_above_hull_meV_per_atom": 10, "magnetic_order": "none"}, "notes_on_the_results": {"notes": ["Aligned by the mean electrostatic potential, HSE06's valence-band top lies 0.23 eV below r²SCAN's, and its conduction-band bottom 0.12 eV above r²SCAN's, whose gap is 1.42 eV with the supercell's settings. Unless it is said below, a deep level stays put while those edges move, so its depth changes by that edge's shift.", "The level (+2/−1) takes more than one electron at once (negative U), and there the charge +1 lies 0.16 eV higher and 0 lies 0.07 eV higher by a hydrogen-like estimate. The level (−1/−2) is shallow: no deeper state of its hole was found by a search that began in PBEsol, and a hydrogen-like model with a calculated band mass of 0.5 free-electron masses binds it by roughly 0.2 eV.", "At a charge of −2, its 4 nearest As (at first 2.42 Å away) move about 0.2 Å inwards. At a charge of +2, one As atom nearby moves 2.2 Å, into the empty site, and then has 3 As at 2.50 Å.", "These energies put the crystal 10 meV per atom above its competing phases of other formulas, which is within the functional's error, so it is taken as level with them, which narrows the chemical potentials' range or fixes them.", "At a charge of +2 the defect can capture an electron from the conduction-band bottom, which frees 1.48 eV. The atoms then move, by 2.4 amu^½ Å in mass-weighted distance, and give 0.20 eV to phonons, so the emission peaks at 1.28 eV. By the forces that set off that motion, the phonons' mean energy is 31 meV, and so the Huang–Rhys factor is 6.5. That makes the band 0.19 eV wide at half its height in the cold, and 0.25 eV at 300 K. The two states' parabolas cross 2.0 eV up, which is the classical barrier to capture without light. Any error in HSE06's gap passes into these energies. This capture is at the level (+2/+1), 0.28 eV above the valence-band top and 1.48 eV below the conduction-band bottom. That isn't among the levels above, since the state at a charge of +1 misses being stable by 0.16 eV where it comes nearest. In that state, with one unpaired electron and 43% of the atoms' spin on two Si, one As atom nearby moves 2.1 Å, into the empty site, and then has 3 As at 2.52 to 2.56 Å. Stiff modes rule the phonons' mean energy, so the Huang–Rhys factor is a lower bound. In our tests in GaN, this method's emission peaks were 0.15 to 0.9 eV too low.", "At a charge of 0 or above, the vacancy's holes can bond the anions around it in many ways. So further starting structures brought those anions together, or moved one towards the empty site. The most promising new structures, if any, were also relaxed in r²SCAN, and count where it finds them clearly lower. A still lower one isn't ruled out. That near the valence-band top, and at so high a charge, (+2/−1) may not lie in the gap at all, given the error of the correction for the cell's size.", "With the Fermi level less than 0.20 eV below the conduction-band bottom its energy is below zero, so it would form until it had pushed the Fermi level back.", "At a charge of +2 it has in effect become As on Zn's site beside a vacancy of As. No barrier to that change was calculated, so a plain vacancy may persist, with other levels. Only the nearest neighbours are listed, so longer bonds may be left out."]}, "run_times": {"this_property": ["Our DFT code, r²SCAN single point (8 atoms, 75 k-points): 8 s on 4 vCPUs (AMD EPYC).", "Our DFT code, HSE06 single point with band energies (8 atoms, 5×5×5 k-mesh, bands at 4 k-points): 80 s on 16 vCPUs (AMD EPYC).", "Our DFT code, r²SCAN single point with band energies (8 atoms, 128 k-points, bands at 4 k-points): 11 s on 4 vCPUs (AMD EPYC).", "Our DFT code, r²SCAN DFPT Γ-point phonons, permittivity and Born charges with their ground state (8 atoms, 128 k-points, 432-point k-mesh for the density and further k-points of its own for the field's response): 55 s on 16 vCPUs (AMD EPYC).", "pydefect, finite-size charge corrections, 10 runs: 2 to 3 s each on 4 vCPUs (AMD EPYC), summing to 26 s.", "Its runs, timed or not, include those on the perfect crystal, and any on an element, but not those behind its hull of competing phases."]}}